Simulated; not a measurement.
{"formula": "ZrIrCu2", "space_group": "I4/mmm", "property": "Mössbauer parameters", "of": {"nucleus": "193Ir"}, "method": {"name": "r²SCAN", "program": "dft", "known_error": "These runs use's own PAW data, which differ from the ground state's."}, "notes": ["Spin–orbit coupling is left out, which can move the gradients at and beside Ir. In our tests it moved some heavy elements' by next to nothing, and Bi's in Bi₂Se₃ by over half."], "structure": {"cell": {"a": 3.801, "c": 8.067}, "sites": [["Zr", "2a", 0, 0, 0], ["Ir", "2b", 0, 0, 0.5], ["Cu", "4d", 0, 0.5, 0.25]], "relaxed_in": "r²SCAN", "starting_structure": "a calculated one from the Alexandria database"}, "values": {"sites": {"Ir": {"isomer_shift_mm_per_s": 1.05, "quadrupole_splitting_mm_per_s": -4.72, "Vzz_1e21_V_per_m2": -30.6, "asymmetry": 0, "Vzz_axis": "along c"}}}, "ground_state": {"method": "r²SCAN", "program": "dft", "energy_above_hull_meV_per_atom": 55, "magnetic_order": "none"}, "notes_on_the_results": {"notes": ["The parameters are for atoms at rest. Velocities are for the γ ray of 73 keV. The splitting has the sign of eQVzz, for the ground level's tabulated quadrupole moment Q of +751 mb (Stone, IAEA, INDC(NDS)-0833, 2021).", "By Löwdin's projections in the DFT code, Ir's d orbitals hold 8.20 electrons, and dxy + dx²−y² − (dxz + dyz)/2 − dz² is −0.08, with z along the axis of Vzz. These counts move charge from anions to cations, so they compare only between sites with like neighbours, and to about 0.03 electron. A positive imbalance makes Vzz more positive, but uneven p orbitals, which aren't counted, often outweigh it.", "The isomer shift is against Ir metal, from the density at the nucleus by a straight line that is fitted to the measured shifts of 7 sites. So few sites make the known error itself unsure, and five of them are complex ions, which we calculated in salts of our own choice."]}, "run_times": {"this_property": ["r²SCAN single point with electric field gradients (4 atoms, 18,000 k-points): 55 s on 4 vCPUs (Intel Xeon).", "r²SCAN single point with electric field gradients on a coarser k-mesh as a check (4 atoms, 6,912 k-points): 86 s on 4 vCPUs (Intel Xeon).", "r²SCAN single point (4 atoms, 3,888 k-points): 21 s on 4 vCPUs (AMD EPYC).", "Together these used 11 vCPU-minutes."]}}